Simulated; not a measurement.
{"material": "amorphous As₃₁Ge₃₀Se₃₉", "family": "infrared chalcogenide glasses", "design": {"base": "Ge", "second": "As", "second_percent": 31, "third": "Se", "third_percent": 39, "fourth": null, "fourth_percent": 0}, "nominal_atomic_percent": {"As": 31.0, "Ge": 30.0, "Se": 39.0}, "method": "A learned potential (a NEP) cooled 6 melts of about 100 atoms (starting temperature 1200 K) at 0.7 K/ps, under 0.3 GPa, and another, PET-MAD, annealed them. r²SCAN+rVV10 then relaxed each glass's atoms and volume at 0 K. The melts were cooled under a load, which was chosen to bring six trial glasses near their measured densities. So fast a quench leaves more disorder than a real glass has, and the composition may really crystallise or unmix. VASP then calculated the cells in r²SCAN+rVV10 at one k-point, without spin. A cell counts as relaxed if no force is over 0.15 eV/Å. A learned potential proposes how the ions follow a strain or a field, and directions in which it slides are pinned. That can leave one cell's modulus a fifth too high. The moduli are Voigt's averages, an upper bound. Neighbours are counted within 0.4 Å of the sum of their covalent radii but not across four-membered rings, and their means are over the atoms. The mean bond length averages each kind of bond's median. The formation energy is from the elements' crystals and molecules, whose runs had their own cutoff and k-meshes, with no correction. The electrons' responses are plain r²SCAN's. The spectrum is of independent electrons on a finer mesh, with the empty bands raised by HSE06's shift. Tauc's line is fitted where α is 100,000 to 400,000 per cm. The index is at 1550 nm, from that spectrum alone. The index leaves out the defects' absorption, below the Tauc gap or under 0.25 eV in r²SCAN. A nearly gapless cell's index can be a fifth from the others'.", "check_against_measurements": {"summary": "Against measurements on chalcogenide films and glasses, this method's mean error, and its root-mean-square error in a change, were: density 3% low and 4% (32 cases, and 1 with no value); Young's modulus 14% low and 20% (32 cases); index 7% high and 11% (18 cases); dielectric constant κ 4% high and 24% (8 cases, and 2 with no value); Tauc gap 22% low and 29% (27 cases). Over amorphous materials of all sorts, they were 1% high and 2% for 50 bond lengths, and 1% high and 13% for 53 coordination numbers. Between like materials the Tauc gap did no better than predicting no change. There were too few cases to judge dielectric constant κ. No formation energy or thermal conductivity was compared.", "properties": {"density": {"bar": "met", "least_change_taken_as_resolved": "10%"}, "Young's modulus": {"bar": "missed, with an error in a change of 20%, against a bar of 13% and 44% for predicting no change", "least_change_taken_as_resolved": "22%"}, "refractive index": {"bar": "missed, with an error in a change of 11%, against a bar of 3.5% and 22% for predicting no change", "least_change_taken_as_resolved": "13%"}, "mean bond length": {"bar": "missed, with an error in a change of 2.7% among films, against a bar of 2% and 22% for predicting no change", "least_change_taken_as_resolved": "4%"}, "mean coordination number": {"bar": "missed, with an error in a change of 13% (15% among films), against a bar of 10% and 69% for predicting no change", "least_change_taken_as_resolved": "17%"}}, "failed": {"Tauc gap, between like materials": "an error in a change of 29%, against a bar of 9% and 24% for predicting no change"}}, "remarks": ["Tauc's line is fitted to the cells' mean r²SCAN spectrum of independent electrons, raised by that much, where α is 100,000 to 400,000 cm⁻¹."], "density_g_per_cm3": {"mean": 4.618, "standard_error": 0.053, "cells": 6}, "youngs_modulus_gpa": {"mean": 26.509, "standard_error": 1.521, "cells": 6}, "refractive_index": {"mean": 3.279, "standard_error": 0.08, "cells": 4}, "static_dielectric_constant": {"mean": 12.948, "standard_error": 1.165, "cells": 3}, "tauc_gap_ev": {"mean": 1.06, "standard_error": 0.076, "cells": 4}, "mean_coordination": {"mean": 2.897, "standard_error": 0.012, "cells": 6}, "mean_bond_length_angstrom": {"mean": 2.444, "standard_error": 0.003, "cells": 6}, "formation_energy_ev_per_atom": {"mean": -0.056, "standard_error": 0.002, "cells": 6}, "reuss_lower_bound_on_youngs_modulus_gpa": 24.967, "neighbours": {"As": {"As": {"number": 1.57, "median_distance_angstrom": 2.488}, "Ge": {"number": 1.054, "median_distance_angstrom": 2.486}, "Se": {"number": 0.409, "median_distance_angstrom": 2.429}}, "Ge": {"As": {"number": 1.089, "median_distance_angstrom": 2.486}, "Ge": {"number": 0.356, "median_distance_angstrom": 2.523}, "Se": {"number": 2.328, "median_distance_angstrom": 2.406}}, "Se": {"As": {"number": 0.325, "median_distance_angstrom": 2.429}, "Ge": {"number": 1.791, "median_distance_angstrom": 2.406}}}, "spectrum": {"note": "Near and below the gap it includes the defect states that so fast a quench leaves.", "photon_energy_ev": [0.1, 0.6, 1.1, 1.6, 2.1, 2.6, 3.1, 3.6, 4.1], "epsilon_2": [0.0, 0.0, 1.564, 2.877, 5.234, 7.286, 8.966, 10.064, 11.036]}, "notes_on_the_results": {"remarks": ["Cell 1 gave no response to a field. The electrons didn't reach self-consistency.", "HSE06's highest filled and lowest empty levels at Γ, which may be a defect's, lie 0.87, 1.04, 1.21, 0.99 eV apart in the cells. It puts the six levels on each side of the gap 0.40 eV further apart, on average, than r²SCAN does.", "The cells' own indices are 3.415, 3.404, 3.090, 3.195, and those cells' mean density is 4.579 g/cm³."]}, "run_times": ["melt and quench on a learned NEP in LAMMPS, and an anneal on PET-MAD-S 1.6, 6 runs (97 to 103 atoms): 737 to 1,331 s each on 4 vCPUs (AMD EPYC, Intel Xeon).", "r²SCAN+rVV10 relaxation in VASP, 6 runs (97 to 103 atoms): 491 to 1,533 s each on 16 vCPUs (AMD EPYC, Intel Xeon).", "r²SCAN response to a field in VASP, with no result: 5,835 s on 16 vCPUs (AMD EPYC).", "r²SCAN+rVV10 elastic constants in VASP, 6 runs (97 to 103 atoms): 662 to 1,570 s each on 16 vCPUs (AMD EPYC, Intel Xeon).", "HSE06 levels in VASP, 4 runs (97 to 103 atoms): 158 to 241 s each on 16 vCPUs (AMD EPYC, Intel Xeon).", "r²SCAN optical spectrum in VASP, 4 runs (97 to 103 atoms): 304 to 610 s each on 16 vCPUs (AMD EPYC, Intel Xeon).", "r²SCAN response to a field in VASP, 3 runs (97 to 103 atoms): 1,370 to 3,861 s each on 16 vCPUs (AMD EPYC, Intel Xeon).", "r²SCAN+rVV10 force constants in VASP, 3 runs (97 to 103 atoms): 456 to 850 s each on 16 vCPUs (AMD EPYC)."]}